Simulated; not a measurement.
{"film": "organosilicate glass (SiCOH) with two methyl groups to three Si", "guest": "Co", "charge": "0", "method": "Plane-wave PAW DFT in our DFT code, at Γ, in fixed periodic cells with one added atom of the guest. Many starts were proposed by a learned potential, and r²SCAN found every structure here, with a cutoff of 330 eV, coarse grids and a held total spin. Energies are single points at those structures, with a free spin and the program's search for lower electronic states, in r²SCAN, r²SCAN+rVV10 and PBEsol at 570 eV, and in HSE06 and DD-PBE0 at 510 eV. (The cutoffs are smooth, and the program's warnings quote their upper ends, 10% higher.) Another method may prefer another site, spin or path than r²SCAN's. DD-PBE0 is PBE0 with 1/ε∞ of exact exchange, here 0.48. A full shell with a wide gap was tested for a magnetic state only in r²SCAN. There is no spin–orbit coupling, and no thermal or zero-point term. A cell's highest filled and lowest empty Kohn–Sham levels are given where they lie at the guest, shifted for its images, which can put them outside the gap.", "cells": "The film is modelled by 5 periodic cells, with no surface, which were chosen from 12 for a low energy and a wide gap. Each was built from chosen groups, with no dangling bond, by Wooten, Winer and Weaire's bond switching on our own rough springs, at a chosen 1.45 g/cm³, so its chemistry is assumed, and a deposited film has more defects. The learned potential PET-MAD-S 1.6 then relaxed each, with or without a brief anneal, and kept whichever of 50 or more local disturbances lowered it, and r²SCAN+rVV10 relaxed it to zero stress. This record uses 4 of them.", "check_against_measurements": "This film and charge haven't been checked. In the method's main check, which it missed, singly charged ions' barriers in SiO₂ and As₂Se₃ were about a quarter too low. Six looser comparisons were from 56% too low to 31% too high, and four disputed or doubtful measurements were missed by factors of 2 to 9.", "known_errors": "Cells' barriers scatter by a median 21% of their mean. A missed chain leaves a barrier too high, and a missed site too low. Searched twice as hard from another seed, 11 barriers under 2.8 eV moved by a mean of 7% (37% at worst). Higher ones are usually too high: 11 moved by a mean of 12% (39% at worst), mostly downwards. The RPA, at r²SCAN's structures, differed from 113 full shells' barriers by a mean of 4%, and VASP's r²SCAN from 14 barriers by 1%. In cells four times as large, 9 barriers at charge +1 moved by a mean of 1.4%, and 3 other saddles weren't found again. Real films have rarer and deeper traps, and other defects, than a few small cells do.", "film_alone": {"atoms_in_a_cell": {"Si": 27, "C": 18, "O": 45, "H": 54}, "density_g_per_cm3": 1.6, "r²SCAN_permittivity_at_Γ_as_a_median_of_three_cells": {"static": 3.08, "optical": 2.09}, "gap_at_Γ_eV": {"r²SCAN": 6.3, "r²SCAN+rVV10": 6.16, "PBEsol": 5.66, "HSE06": 7.13, "DD-PBE0": 9.95}}, "definitions": "A cell's barrier is the highest top on the lowest chain of hops found that takes the guest from its lowest site to a site at least 10 Å away, and counts from the lowest site. The search, in r²SCAN, pulled the guest from the low sites in many directions, ran elastic bands between some of them, converged the saddles that mattered, and relaxed to both sides of each. The other methods were run only at the first site and r²SCAN's one or two highest tops, so they can miss their own highest. It's that atom's own barrier, with no field and no other defect. The charge is the whole cell's, and the barrier has no correction for its images. The film's strain energy is that of its atoms as they stand, with the guest taken away, over the untouched film. Its lasting change compares the last site with the first, each emptied and relaxed. Two of the film's atoms count as bonded up to 0.33 Å over their covalent radii's sum, unless both are Si, Ge, B or P and they share two or more N, O or C neighbours. A bond is listed as broken or made only if their distance also changes by over 0.5 Å, and a metal's contacts with metals, Si or Ge aren't listed.", "this_charge's_mean_energy_over_the_stablest_at_mid-gap_eV": {"r²SCAN": 0.66, "HSE06": 0.92}, "mean_barrier_eV": {"r²SCAN": 1.99, "r²SCAN+rVV10": 1.98, "PBEsol": 1.77, "HSE06": 2.25, "DD-PBE0": 2.72}, "methods_spread_percent_of_r²SCAN's": 48, "methods_agree_on_the_cells'_order": false, "rates": {"about": "log₁₀ of the rate a second of such a move, from each method's mean barrier, with an assumed prefactor of 10¹³ a second, no field, and the film and the charge unchanged. An error of 0.2 eV is 1.5 powers of ten at 400 °C.", "100 °C": {"r²SCAN": -13.9, "r²SCAN+rVV10": -13.7, "PBEsol": -10.9, "HSE06": -17.4, "DD-PBE0": -23.7, "r²SCAN's_slowest_and_fastest_cells": [-22.7, -7.2]}, "400 °C": {"r²SCAN": -1.9, "r²SCAN+rVV10": -1.8, "PBEsol": -0.3, "HSE06": -3.8, "DD-PBE0": -7.4, "r²SCAN's_slowest_and_fastest_cells": [-6.8, 1.8]}}, "by_cell": {"cell 1": {"search": "109 pulls and 4 bands met 130 sites and 13 converged saddles, in 7,966 force calls, of which the last 4,219 gained little or nothing.", "barrier_eV": {"r²SCAN+rVV10": 2.62, "PBEsol": 2.62, "HSE06": 2.92, "DD-PBE0": 3.25}, "r²SCAN": {"lowest_site": {"film's_bonds_changed": {"broken": {"C–H": 1}}, "neighbours_Å": "H 1.57, C 2.06, O 2.17, O 2.24", "guest's_Bader_charge_e": 0.94, "cell's_moment_μB": 3.0, "guest's_Hirshfeld_moment_μB": 2.6, "highest_filled_level": {"over_the_film's_valence_edge_eV": 2.84, "share_on_the_guest": 0.29}, "lowest_empty_level": {"over_the_film's_valence_edge_eV": 4.96, "share_on_the_guest": 0.76}, "film's_strain_energy_eV": 5.04, "atoms_within_3.6_Å_of_the_guest_xyz": "H -0.19 -1.47 0.53; C -1.56 1.27 -0.43; O 0.25 1.52 1.52; O 1.85 -0.24 -1.24; H -2.52 0.78 -0.55; H -1.39 1.91 -1.30; Si -1.30 2.09 1.16; O 1.41 2.25 -1.75; Si 1.84 0.85 -2.47; Si 2.81 -1.47 -0.61; O 2.99 -1.14 0.97; H 1.02 -3.15 -0.52; H -0.38 0.27 -3.33; Si 1.25 1.49 2.82; H -0.20 -2.35 -2.55; H -2.95 -2.00 0.02"}, "highest_top": {"distance_from_the_lowest_site_Å": 9.6, "film's_bonds_changed_since_then": "none", "neighbours_Å": "H 1.54, O 2.02, H 2.10", "guest's_Bader_charge_e": 0.5, "cell's_moment_μB": 1.0, "guest's_Hirshfeld_moment_μB": 1.94, "highest_filled_level": {"over_the_film's_valence_edge_eV": 3.83, "share_on_the_guest": 0.82}, "film's_strain_energy_eV": 4.99}, "hops": [{"top_eV": 0.68, "neighbours_at_the_top_Å": "H 1.55, C 1.94", "next_site_eV": 0.21, "neighbours_there_Å": "H 1.57, C 1.98, O 2.14", "guest_moves_Å": 3.2, "film's_largest_move_Å": 3.3}, {"top_eV": 0.68, "top_is": "the highest point of a pull or a band, as no saddle converged", "neighbours_at_the_top_Å": "H 1.55, C 2.09, O 2.12", "next_site_eV": 0.3, "neighbours_there_Å": "H 1.58, C 2.02, O 2.20, O 2.30", "guest_moves_Å": 1.1, "film's_largest_move_Å": 2.7, "lesser_sites_passed": 1}, {"top_eV": 2.32, "neighbours_at_the_top_Å": "H 1.54, O 2.02, O 2.16", "next_site_eV": 1.99, "neighbours_there_Å": "H 1.53, O 2.00", "guest_moves_Å": 3.8, "film's_largest_move_Å": 4.6, "lesser_sites_passed": 1}, {"top_eV": 2.45, "top_is": "the highest point of a pull or a band, as no saddle converged", "neighbours_at_the_top_Å": "H 1.52, O 2.16, O 2.49", "next_site_eV": 2.2, "neighbours_there_Å": "H 1.56, O 2.25, O 2.27", "guest_moves_Å": 1.0, "film's_largest_move_Å": 0.6}, {"top_eV": 2.36, "top_is": "a site with next to no barrier beside it", "neighbours_at_the_top_Å": "H 1.57, H 1.90, O 2.23, O 2.40", "next_site_eV": 2.19, "neighbours_there_Å": "H 1.54, O 2.04", "guest_moves_Å": 0.7, "film's_largest_move_Å": 2.0, "lesser_sites_passed": 1}, {"neighbours_at_the_top_Å": "H 1.54, O 2.02, H 2.10", "next_site_eV": 2.14, "neighbours_there_Å": "H 1.54, H 1.93, H 2.00", "guest_moves_Å": 6.1, "film's_largest_move_Å": 6.1, "lesser_sites_passed": 3}], "film's_bonds_changed_at_the_end": "none", "lasting_change_in_the_film_eV": 4.49}}, "cell 2": {"search": "7 paths that a learned potential proposed, 169 pulls (4 of them drawing together atoms of the film that had lost a bond) and 23 bands met 144 sites and 20 converged saddles, in 12,451 force calls, of which the last 4,072 gained little or nothing.", "barrier_eV": {"r²SCAN": 1.56, "r²SCAN+rVV10": 1.54, "PBEsol": 1.05, "HSE06": 1.82, "DD-PBE0": 2.37}, "r²SCAN": {"lowest_site": {"film's_bonds_changed": {"broken": {"C–H": 1}}, "neighbours_Å": "H 1.58, C 2.00, O 2.22, O 2.25", "guest's_Bader_charge_e": 0.92, "cell's_moment_μB": 3.0, "guest's_Hirshfeld_moment_μB": 2.6, "highest_filled_level": {"over_the_film's_valence_edge_eV": 2.9, "share_on_the_guest": 0.31}, "lowest_empty_level": {"over_the_film's_valence_edge_eV": 4.98, "share_on_the_guest": 0.65}, "film's_strain_energy_eV": 5.08, "atoms_within_3.6_Å_of_the_guest_xyz": "H -0.76 -1.20 -0.69; C 0.48 -0.05 1.94; O 1.32 0.99 -1.49; O -0.64 2.11 -0.47; H -0.45 0.10 2.49; H 0.89 -1.03 2.19; Si 0.62 2.47 -1.43; Si 1.73 1.21 2.22; Si -2.21 2.38 -0.05; O -2.33 1.83 1.46; Si 2.27 0.09 -2.51; O 1.29 2.69 1.64; O 3.09 0.78 1.41; H 0.38 -1.28 -3.25; O -3.10 1.47 -1.04"}, "highest_top": {"distance_from_the_lowest_site_Å": 0.1, "film's_bonds_changed_since_then": "none", "neighbours_Å": "H 1.50, O 2.19, O 2.38", "guest's_Bader_charge_e": 0.44, "cell's_moment_μB": 1.0, "guest's_Hirshfeld_moment_μB": 1.44, "highest_filled_level": {"over_the_film's_valence_edge_eV": 4.55, "share_on_the_guest": 0.52}, "lowest_empty_level": {"over_the_film's_valence_edge_eV": 5.74, "share_on_the_guest": 0.29}, "film's_strain_energy_eV": 2.29, "atoms_within_3.6_Å_of_the_guest_xyz": "H 0.34 -1.03 1.03; C 0.48 0.07 2.14; O -0.48 2.10 -0.42; O 1.53 1.09 -1.48; H -0.49 0.46 2.44; H 0.71 -0.78 2.78; Si 0.77 2.51 -1.39; Si 1.83 1.28 2.25; Si -2.06 2.43 -0.06; O -2.26 1.89 1.46; H 0.49 -1.21 -3.22; Si 2.41 0.14 -2.50; O -2.94 1.53 -1.07; O 1.41 2.74 1.66; O 3.12 0.73 1.42; H -3.10 -1.08 1.44"}, "hops": [{"top_eV": 1.56, "neighbours_at_the_top_Å": "H 1.50, O 2.19, O 2.38", "next_site_eV": 0.85, "neighbours_there_Å": "O 2.12", "guest_moves_Å": 2.4, "film's_largest_move_Å": 2.3, "lesser_sites_passed": 1}, {"top_eV": 1.28, "neighbours_at_the_top_Å": "O 2.10", "next_site_eV": 0.97, "neighbours_there_Å": "O 2.12", "guest_moves_Å": 8.0, "film's_largest_move_Å": 1.5, "lesser_sites_passed": 3}, {"top_eV": 1.22, "neighbours_at_the_top_Å": "none (the nearest is H at 2.39)", "next_site_eV": 1.2, "neighbours_there_Å": "H 2.02, H 2.10", "guest_moves_Å": 1.9, "film's_largest_move_Å": 0.6}], "film's_bonds_changed_at_the_end": {"made": {"C–H": 1}}, "lasting_change_in_the_film_eV": 0.0}}, "cell 3": {"search": "8 paths that a learned potential proposed, 195 pulls (4 of them drawing together atoms of the film that had lost a bond) and 9 bands met 121 sites and 25 converged saddles, in 13,297 force calls, of which the last 4,425 gained little or nothing.", "barrier_eV": {"r²SCAN": 1.49, "r²SCAN+rVV10": 1.49, "PBEsol": 1.13, "HSE06": 1.75, "DD-PBE0": 2.35}, "r²SCAN": {"lowest_site": {"film's_bonds_changed": {"broken": {"C–H": 1}}, "neighbours_Å": "H 1.57, C 2.01, O 2.15, O 2.23", "guest's_Bader_charge_e": 0.95, "cell's_moment_μB": 3.0, "guest's_Hirshfeld_moment_μB": 2.58, "highest_filled_level": {"over_the_film's_valence_edge_eV": 2.7, "share_on_the_guest": 0.3}, "lowest_empty_level": {"over_the_film's_valence_edge_eV": 4.83, "share_on_the_guest": 0.69}, "film's_strain_energy_eV": 5.3, "atoms_within_3.6_Å_of_the_guest_xyz": "H -0.40 0.92 1.21; C -1.00 -0.15 -1.73; O 2.14 0.21 0.00; O -0.17 -1.99 0.98; H -2.06 -0.16 -1.46; H -0.82 0.73 -2.36; H -0.78 2.74 -0.36; H -2.65 0.20 1.20; O 1.56 -0.73 2.43; Si 0.22 -1.63 2.56; Si -0.47 -1.69 -2.51; Si 2.74 -0.08 1.53; O 1.87 1.60 -2.18; O -0.59 -2.92 -1.43; Si -0.93 -3.19 0.12; Si 2.96 0.73 -1.36; H -1.49 0.05 3.18; H -0.58 3.25 1.30; O 1.07 -1.57 -3.02"}, "highest_top": {"distance_from_the_lowest_site_Å": 3.9, "film's_bonds_changed_since_then": "none", "neighbours_Å": "H 1.48, O 2.14, O 2.26", "guest's_Bader_charge_e": 0.48, "cell's_moment_μB": 3.0, "guest's_Hirshfeld_moment_μB": 2.43, "highest_filled_level": {"over_the_film's_valence_edge_eV": 4.36, "share_on_the_guest": 0.38}, "lowest_empty_level": {"over_the_film's_valence_edge_eV": 5.64, "share_on_the_guest": 0.57}, "film's_strain_energy_eV": 2.86, "atoms_within_3.6_Å_of_the_guest_xyz": "H -1.33 0.61 0.24; O 0.67 -1.89 0.74; C -1.40 -0.37 1.62; O 1.46 1.18 1.26; Si -0.82 -2.08 1.46; H -1.00 0.19 2.47; H -2.48 -0.23 1.57; H -2.53 0.32 -1.50; H -0.35 2.82 -0.95; H 2.51 -1.05 -1.51; Si 2.29 -2.15 0.66; Si 1.31 2.79 0.90; C -0.23 3.28 0.02; H -1.11 3.04 0.62; H -0.46 1.05 -3.17; O -1.73 -2.91 0.39; Si 2.59 0.45 2.24; O 2.97 -0.99 1.59"}, "hops": [{"top_eV": 0.94, "top_is": "the highest point of a pull or a band, as no saddle converged", "neighbours_at_the_top_Å": "H 1.57, C 1.99, O 1.99", "next_site_eV": 0.14, "neighbours_there_Å": "H 1.58, C 2.01, O 2.13, O 2.41", "guest_moves_Å": 0.8, "film's_largest_move_Å": 0.8}, {"top_eV": 0.66, "neighbours_at_the_top_Å": "H 1.55, C 1.96, O 2.17, O 2.24", "next_site_eV": 0.07, "neighbours_there_Å": "H 1.56, C 2.04, O 2.09, O 2.23", "guest_moves_Å": 3.0, "film's_largest_move_Å": 6.0, "lesser_sites_passed": 2}, {"top_eV": 1.49, "neighbours_at_the_top_Å": "H 1.48, O 2.14, O 2.26", "next_site_eV": 0.86, "neighbours_there_Å": "H 1.98, O 2.26, O 2.33", "guest_moves_Å": 0.7, "film's_largest_move_Å": 2.4}, {"top_eV": 1.17, "top_is": "the highest point of a pull or a band, as no saddle converged", "neighbours_at_the_top_Å": "H 2.00", "next_site_eV": 0.77, "neighbours_there_Å": "O 2.15", "guest_moves_Å": 7.3, "film's_largest_move_Å": 0.9, "lesser_sites_passed": 3}, {"top_eV": 1.03, "neighbours_at_the_top_Å": "O 2.23, O 2.48", "next_site_eV": 0.9, "neighbours_there_Å": "O 2.16", "guest_moves_Å": 3.3, "film's_largest_move_Å": 0.6}], "film's_bonds_changed_at_the_end": {"made": {"C–H": 1}}, "lasting_change_in_the_film_eV": 0.0}}, "cell 4": {"search": "118 pulls and 9 bands met 112 sites and 8 converged saddles, in 7,570 force calls, of which the last 4,232 gained little or nothing.", "barrier_eV": {"r²SCAN": 2.25, "r²SCAN+rVV10": 2.26, "PBEsol": 2.26, "HSE06": 2.49, "DD-PBE0": 2.89}, "r²SCAN": {"lowest_site": {"film's_bonds_changed": {"broken": {"C–H": 1}}, "neighbours_Å": "H 1.57, C 2.01, O 2.16, O 2.40", "guest's_Bader_charge_e": 0.93, "cell's_moment_μB": 3.0, "guest's_Hirshfeld_moment_μB": 2.62, "highest_filled_level": {"over_the_film's_valence_edge_eV": 2.26, "share_on_the_guest": 0.88}, "lowest_empty_level": {"over_the_film's_valence_edge_eV": 4.52, "share_on_the_guest": 0.7}, "film's_strain_energy_eV": 5.0, "atoms_within_3.6_Å_of_the_guest_xyz": "H -0.27 -0.90 -1.26; C 1.06 -0.26 1.69; O -1.98 0.75 0.40; O 2.18 0.86 -0.50; H 1.36 -1.31 1.71; H 0.59 -0.02 2.65; Si 2.42 0.80 1.15; Si -3.13 0.04 -0.62; H -0.48 -3.21 0.18; Si -2.14 2.14 1.33; H -0.16 0.86 -3.27; H -2.33 -2.13 -1.40; O -1.23 3.29 0.66; H -2.82 -2.21 0.29"}, "highest_top": {"distance_from_the_lowest_site_Å": 4.0, "film's_bonds_changed_since_then": "none", "neighbours_Å": "H 1.57, H 2.12, O 2.26", "guest's_Bader_charge_e": 0.58, "cell's_moment_μB": 3.0, "guest's_Hirshfeld_moment_μB": 2.06, "highest_filled_level": {"over_the_film's_valence_edge_eV": 3.82, "share_on_the_guest": 0.81}, "lowest_empty_level": {"over_the_film's_valence_edge_eV": 5.02, "share_on_the_guest": 0.13}, "film's_strain_energy_eV": 4.59, "atoms_within_3.6_Å_of_the_guest_xyz": "H -1.44 0.63 -0.01; H 0.19 -1.39 1.59; H 0.77 0.28 2.03; O 1.82 -1.06 -0.82; C 0.68 -0.77 2.37; O -0.39 -1.32 -2.19; H 0.50 1.70 -2.01; Si 1.20 -1.45 -2.31; H -1.19 2.06 -1.81; H -0.03 -0.74 3.21; C -0.26 2.45 -2.20"}, "hops": [{"top_eV": 2.25, "top_is": "the highest point of a pull or a band, as no saddle converged", "neighbours_at_the_top_Å": "H 1.57, H 2.12, O 2.26", "next_site_eV": 0.78, "neighbours_there_Å": "O 2.12", "guest_moves_Å": 6.5, "film's_largest_move_Å": 3.3, "lesser_sites_passed": 4}, {"top_eV": 1.11, "top_is": "the highest point of a pull or a band, as no saddle converged", "neighbours_at_the_top_Å": "none (the nearest is H at 2.22)", "next_site_eV": 0.85, "neighbours_there_Å": "O 2.13", "guest_moves_Å": 1.6, "film's_largest_move_Å": 0.4}, {"top_eV": 1.42, "neighbours_at_the_top_Å": "O 2.33, O 2.51", "next_site_eV": 1.36, "neighbours_there_Å": "O 2.12", "guest_moves_Å": 4.0, "film's_largest_move_Å": 1.2, "lesser_sites_passed": 1}], "film's_bonds_changed_at_the_end": {"made": {"C–H": 1}}, "lasting_change_in_the_film_eV": 0.0}}}, "doubts": ["Some of these results are doubtful; see the notes after them."], "notes_on_the_results": {"doubts": ["At the highest top in cell 1, in r²SCAN, r²SCAN+rVV10, PBEsol, HSE06 and DD-PBE0, much of the spin lies in the film, away from the guest.", "At the highest top in cell 1, the state in r²SCAN, r²SCAN+rVV10, PBEsol, HSE06 and DD-PBE0 has a moment of about 1 μB, but the structure was found with 3.", "At the highest top in cell 1, the program questions the state or energy in PBEsol (changed_orbitals).", "In cell 1 the guest leaves the film damaged, so a lower way probably exists, which may be a collective one.", "At the highest top in cell 2, the state in r²SCAN, r²SCAN+rVV10, PBEsol and HSE06 has a moment of about 1 μB, but the structure was found with 3.", "At the highest top in cell 2, the program questions the state or energy in PBEsol and DD-PBE0 (changed_orbitals).", "At the highest top in cell 3, the state in PBEsol has a moment of about 1 μB, but the structure was found with 3.", "At the highest top in cell 3, the program questions the state or energy in r²SCAN, r²SCAN+rVV10, PBEsol, HSE06 and DD-PBE0 (changed_orbitals).", "At the highest top in cell 4, the state in DD-PBE0 has a moment of about 1 μB, but the structure was found with 3.", "At the highest top in cell 4, the program questions the state or energy in DD-PBE0 (changed_filling).", "The highest top in cell 4 is the highest point of a pull or a band, as no saddle converged, so it's rough, and more often too high than too low."]}, "run_times": ["further relaxations at one charge, in r²SCAN at the searches' cutoff, in our DFT code, 4 runs (145 atoms): 289 to 425 s each on one H200.", "a stretch of the search for hops, in r²SCAN at the searches' cutoff, in our DFT code, 6 runs (145 atoms): 1,138 to 3,344 s each on one H200.", "single points in r²SCAN, with the search for lower states, in our DFT code, 11 runs (144 to 145 atoms): 246 to 1,993 s each on 8 vCPUs (AMD EPYC, Intel Xeon).", "single points in r²SCAN, then r²SCAN+rVV10, then PBEsol, with the search for lower states, in our DFT code, 9 runs (145 atoms): 235 to 1,162 s each on 8 vCPUs (AMD EPYC).", "single points in HSE06, then DD-PBE0, with the search for lower states, in our DFT code, 9 runs (145 atoms): 44 to 92 s each on one H200.", "relaxations of the film with the guest taken out, in r²SCAN at the searches' cutoff, in our DFT code, 4 runs (144 atoms): 440 to 567 s each on 4 vCPUs (AMD EPYC, Intel Xeon).", "searches for saddles and their ends with a learned potential, and not DFT, 4 runs (145 atoms): 767 to 950 s each on one shared H100.", "saddles from proposed paths, in r²SCAN at the searches' cutoff, in our DFT code, 2 runs (145 atoms): 1,395 to 1,419 s each on one H200.", "bands that could complete a lower chain, in r²SCAN at the searches' cutoff, in our DFT code, 3 runs (145 atoms): 133 to 271 s each on one H100."]}